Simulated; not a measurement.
{"formula": "NaLi2IBr2", "space_group": "Cmc2_1", "property": "refractive index and optical absorption", "method": {"name": "r²SCAN+rVV10 by independent particles, moved to HSE06's gap, without excitons, local fields, phonons or spin–orbit coupling", "program": "dft", "known_error": "In our tests on 54 crystals with direct gaps over 1.2 eV, it missed the refractive index measured below the gap by 3% on average, while Abbe numbers were about a quarter too high, and absorption near the edge was often only half the measured."}, "notes": ["If p, d or f levels of I form a band edge, spin–orbit coupling mixes them, which can shrink the spread between polarisations.", "The onsets rest on HSE06's gap, which is too narrow in such halides, and leave out excitons, which lower a real edge and so take back part of that error. In our tests on five, that gap lay from 1.5 eV under the measured edge of absorption to 0.3 above it.", "The remaining notes are on the crystal's structure and ground state.", "The gap of a halide in r²SCAN+rVV10 is typically 25 to 35% too narrow, by our tests.", "With spin–orbit coupling a gap in r²SCAN+rVV10 is usually too narrow, so it needn't be nearer the real one than the gap without."], "caution": "Some of these results are doubtful; see the notes after them.", "values": {"refractive_index_at_long_wavelengths": 1.7, "electronic_permittivity": 2.88, "refractive_index_at_589_nm": 1.73, "refractive_index_at_589_nm_by_polarisation": {"along a": 1.73, "along b": 1.72, "along c": 1.73}, "birefringence_at_long_wavelengths": 0.01, "birefringence_at_589_nm": 0.011, "abbe_number": 33, "onset_of_direct_absorption_at_1_per_μm_eV": 5.42, "onset_above_band_gap_eV": 0.06, "onset_of_direct_absorption_at_10_per_μm_eV": 6.1, "direct_absorption_at_589_nm_per_μm": 0, "efficiency_of_an_ideal_solar_cell_0.5_μm_thick_by_direct_absorption_percent": 0.0}, "structure": {"cell": {"a": 14.195, "b": 7.478, "c": 6.582}, "sites": [["Na", "4a", 0, 0.2013, 0], ["Li", "8b", 0.1795, 0.3461, 0.4173], ["I", "4a", 0, 0.2147, 0.5135], ["Br", "8b", 0.1855, 0.338, 0.0372]], "relaxed_in": "r²SCAN+rVV10", "starting_structure": "a calculated one from the Alexandria database"}, "ground_state": {"method": "r²SCAN+rVV10", "program": "dft", "energy_above_hull_meV_per_atom": 42, "magnetic_order": "none"}, "notes_on_the_results": {"notes": ["Every transition is moved up by 0.52 eV, which makes the least direct gap 5.36 eV, as in HSE06. That is also its band gap.", "The transition across r²SCAN+rVV10's least direct gap, at Γ, is allowed: its Kane energy 2|p|²/m is 2.99 eV, as a mean over polarisations (0.00 along a, 0.00 along b and 9.0 along c). Another strong transition lies only 0.08 eV higher, and isn't counted.", "Some polarisation reaches 1 per μm at 5.37 eV, and at 5.58 eV all of them do, a spread of 0.21 eV. By axis, it is first reached at 5.58 eV along a, 5.45 eV along b and 5.37 eV along c.", "Up to 12 eV, the mean ε₂, smoothed by 0.1 eV, has a peak of 4.9 at 9.0 eV.", "Spin–orbit coupling, which is left out, narrows the least direct gap by 0.27 eV, and may move the onsets by as much."]}, "run_times": {"this_property": ["HSE06 single point with band energies (12 atoms, 3×3×3 k-mesh, bands at 5 k-points): 37 s on 16 vCPUs (Intel Xeon).", "r²SCAN+rVV10 single point with independent-particle optics (12 atoms, 48 k-points, 108 bands, k·p interpolation between the k-points): 83 s on 4 vCPUs (Intel Xeon).", "r²SCAN+rVV10 single point with independent-particle optics (12 atoms, 48 k-points, 1 k-point for the optics, 35 empty bands): 79 s on 4 vCPUs (Intel Xeon).", "Together these used 21 vCPU-minutes."]}}